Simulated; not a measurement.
{"material": "V₃Sb on Ge(110)", "family": "metallic compounds on silicon and germanium", "design": {"semiconductor": "Ge", "face": "(110)", "contact": "V3Sb"}, "name": "V₃Sb on Ge(110)", "semiconductor": "Ge", "semiconductor_face": "(110)", "contact": "V3Sb", "contact_structure": "relaxed from COD 1538993", "contact_space_group": "Pm-3n", "spin": "none, so any magnetic order is left out", "terminating_element": null, "segregated_element": null, "method": "Periodic cells of alternating semiconductor and contact, each with two interfaces and its own orientation of the contact, which takes the strain. The learned potential PET-MAD chose each cell's endings and arrangement. Our DFT code then relaxed all but the semiconductor's middle in r²SCAN (PAW, 480 eV). A barrier joins r²SCAN's Fermi level to the bulk's HSE06 band edges through the electrostatic potential in that middle, with spin–orbit coupling in the valence edge. It and the interface energy are means of the cell's two interfaces. The interface energy is against the bulk semiconductor and the strained contact, whose strain energy is the learned potential's, at the chemical potentials given, which are in the middle of any range that is left free, and against the pure element for any added atoms. That with no reservoir has each cell at the potentials that favour it least, of those that the two crystals allow. A relaxation has settled once its forces are under 0.12 eV/Å and the next step promises under 0.03 eV, or once they are under 0.35 eV/Å and two steps have gained under 0.03 eV.", "check_against_measurements": {"summary": "This method failed its comparison with measurements on such contacts. Against published barriers of 12 compound contacts on Si and Ge, half of them sputtered nitrides and most with one reading, it was 0.30 eV off (root mean square). The difference between two contacts was 0.36 eV off, which is worse than the 0.26 eV of predicting none, and had the right sign in only 7 of 18 pairs that differ by 0.2 eV or more. Three of the nitrides, including the worst miss, had an amorphous layer at the interface, which the calculation lacks, but it fails without them too. SiGe and interface energies are unchecked. So these values are this method's, and aren't known to be a real contact's.", "properties": {}}, "known_limit": "In the comparison with measurements, six of the seven contacts on Ge whose electron barriers were calculated under 0.35 eV measure 0.49 to 0.60 eV. So a low calculated electron barrier on Ge, or a high one for holes, is probably not a real contact's.", "notes": ["with one cell, the barrier is that of the arrangement found, and another search could give a different one", "every interface is clean and at 0 K; the search lets the outer 3 to 4 Å of each crystal mix, which for a reactive metal can take up most or all of the contact, as that may be only 11 Å thick", "the search is short and can miss the lowest arrangement, and the barriers have no image lowering or band bending", "the k-mesh is shifted to leave out the zone's centre, so states at a band's very edge aren't sampled; a negative barrier means that the Fermi level lies in the band, and its size is rough", "VASP supplied the band edges' small steps from the k-mesh to the true extrema, and the spin–orbit shift"], "caution": "Some of these results are doubtful; see the notes after them.", "electron_barrier_eV": 0.62, "hole_barrier_eV": 0.03, "hse06_band_gap_eV": 0.65, "interface_energy_J_per_m2": 1.11, "interface_energy_with_no_reservoir_J_per_m2": 1.35, "values_are": "means over the cells", "cells_without_a_result": 0, "barrier_standard_error_eV": 0.14, "barrier_standard_error_is": "from the 0.14 eV by which such a contact's cells usually scatter", "chemical_potentials_against_the_elements_eV": {"Ge": 0.0, "V": -0.19, "Sb": -0.56}, "cells": [{"contact_face": "(110)", "contact_strains_percent": [0.2, 0.2], "area_angstrom2": 68.3, "formula": "Ge79Sb12V47", "electron_barrier_eV": 0.62, "hole_barrier_eV": 0.03, "interface_energy_J_per_m2": 1.11, "rough_electron_barriers_at_the_semiconductors_upper_and_lower_faces_from_the_field_in_its_middle_eV": [0.53, 0.72], "k_mesh": [4, 4, 1], "largest_force_eV_per_angstrom": 0.075, "relaxation_settled": true, "thickest_mixed_layer_angstrom": 1.0, "contact_atoms": 59, "contact_atoms_over_3.6_angstrom_from_the_semiconductors": 33, "structure_from_the_learned_potential": {"lattice_angstrom": [[4.013, 5.676, 0.0], [-8.027, 5.676, 0.0], [2.292, -0.459, 38.413]], "species": ["Sb", "Sb", "Sb", "Sb", "V", "V", "V", "V", "V", "V", "V", "V", "Ge", "Ge", "V", "V", "Ge", "Ge", "Ge", "Ge", "Ge", "Ge", "Ge", "Ge", "Ge", "Ge", "Ge", "Ge", "Ge", "Ge", "Ge", "Ge", "Ge", "Ge", "Ge", "Ge", "Ge", "Ge", "Ge", "Ge", "Ge", "Ge", "Ge", "Ge", "Ge", "Ge", "Ge", "Ge", "Ge", "Ge", "Ge", "Ge", "Ge", "Ge", "Ge", "Ge", "Ge", "Ge", "Ge", "Ge", "Ge", "Ge", "Ge", "Ge", "Ge", "Ge", "Ge", "Ge", "Ge", "Ge", "Ge", "Ge", "Ge", "Ge", "Ge", "Ge", "Ge", "Ge", "Ge", "Ge", "Ge", "Ge", "Ge", "Ge", "Ge", "Ge", "Ge", "Ge", "V", "V", "Ge", "Ge", "Ge", "Ge", "Ge", "V", "V", "V", "V", "V", "V", "V", "V", "V", "V", "V", "Sb", "Sb", "Sb", "Sb", "V", "V", "V", "V", "V", "V", "V", "V", "V", "V", "V", "V", "Sb", "Sb", "Sb", "Sb", "V", "V", "V", "V", "V", "V", "V", "V", "V", "V", "V", "V"], "cartesian_positions_angstrom": [[-3.079, 3.8, -15.737], [-3.095, 8.027, -15.72], [-7.111, 6.606, -15.554], [0.862, 5.142, -15.532], [-5.627, 8.685, -14.695], [-0.624, 3.023, -14.645], [-1.632, 5.936, -14.609], [-4.584, 5.913, -14.599], [-1.05, 8.826, -14.02], [0.941, 7.357, -13.991], [-3.118, 10.11, -13.937], [2.891, 5.889, -13.888], [-2.617, 4.147, -13.025], [-3.505, 7.644, -13.043], [-6.622, 7.262, -12.888], [0.048, 4.661, -12.867], [2.355, 3.865, -12.35], [-0.912, 7.016, -12.337], [-5.236, 4.977, -12.265], [-1.082, 2.168, -12.183], [-3.773, 10.909, -11.695], [0.132, 5.393, -10.298], [-6.01, 7.35, -10.173], [-1.949, 6.818, -10.072], [-4.168, 5.678, -10.089], [1.964, 7.116, -9.973], [0.065, 0.291, -9.466], [-1.979, 8.412, -8.117], [0.012, 4.28, -8.061], [2.014, 2.881, -8.023], [-4.067, 4.263, -8.06], [-2.037, 2.902, -8.017], [-3.962, 9.836, -7.902], [-2.007, 7.095, -6.02], [-6.02, 7.095, -6.02], [2.007, 7.095, -6.02], [-4.013, 5.676, -6.02], [-8.027, 5.676, -6.02], [0.0, 5.676, -6.02], [-4.013, 4.257, -4.013], [-4.013, 9.932, -4.013], [0.0, 4.257, -4.013], [-2.007, 8.514, -4.013], [-6.02, 8.514, -4.013], [-2.007, 2.838, -4.013], [-2.007, 7.095, -2.007], [-6.02, 7.095, -2.007], [2.007, 7.095, -2.007], [-4.013, 5.676, -2.007], [-8.027, 5.676, -2.007], [0.0, 5.676, -2.007], [-4.013, 4.257, 0.0], [-4.013, 9.932, 0.0], [0.0, 4.257, 0.0], [-2.007, 8.514, 0.0], [-6.02, 8.514, 0.0], [-2.007, 2.838, 0.0], [-2.007, 7.095, 2.007], [-6.02, 7.095, 2.007], [2.007, 7.095, 2.007], [-4.013, 5.676, 2.007], [-8.027, 5.676, 2.007], [0.0, 5.676, 2.007], [-4.013, 4.257, 4.013], [-4.013, 9.932, 4.013], [0.0, 4.257, 4.013], [-2.007, 8.514, 4.013], [-6.02, 8.514, 4.013], [-2.007, 2.838, 4.013], [-2.007, 7.095, 6.02], [-6.02, 7.095, 6.02], [2.007, 7.095, 6.02], [-4.013, 5.676, 6.02], [-8.027, 5.676, 6.02], [0.0, 5.676, 6.02], [0.038, 4.19, 7.918], [-4.025, 4.156, 7.984], [-5.976, 8.502, 8.026], [-2.074, 8.513, 8.04], [-1.983, 2.803, 8.088], [-4.032, 10.013, 8.141], [0.153, 5.703, 9.805], [-2.021, 6.896, 9.905], [-6.018, 7.179, 10.129], [-4.029, 5.369, 10.093], [-1.907, 1.622, 10.317], [-0.056, -0.013, 10.31], [0.088, 4.148, 11.704], [-5.254, 9.47, 11.805], [-4.111, 7.018, 11.873], [-1.274, 7.304, 12.236], [-2.936, 4.616, 12.606], [-6.759, 7.417, 12.704], [-2.865, 9.104, 12.74], [1.372, 6.184, 12.731], [-1.282, 2.65, 13.099], [3.741, 5.4, 13.284], [-5.259, 5.446, 13.385], [-0.802, 5.426, 14.048], [1.222, 3.996, 14.097], [-2.884, 6.778, 14.172], [-4.827, 8.267, 14.188], [-3.358, 4.034, 14.988], [1.764, 6.874, 15.037], [0.693, 1.165, 15.074], [-2.345, 9.756, 15.131], [-0.81, 7.56, 15.797], [-0.814, 3.327, 15.81], [3.173, 4.723, 15.912], [-4.831, 6.165, 15.96], [-3.315, 8.282, 16.793], [0.672, 5.44, 16.726], [-2.323, 5.413, 16.694], [1.664, 2.608, 16.782], [-2.819, 2.599, 17.584], [-6.848, 5.429, 17.644], [-4.844, 3.991, 17.621], [-0.816, 1.208, 17.604], [-4.334, 6.874, 18.527], [-0.312, 4.013, 18.452], [-1.312, 6.88, 18.451], [2.694, 4.009, 18.517], [-2.822, 8.987, 19.383], [1.188, 6.149, 19.32], [-2.819, 4.742, 19.317], [1.178, 1.882, 19.379], [-5.327, 5.437, 20.243], [-1.341, 2.593, 20.155], [-0.293, 8.295, 20.158], [3.68, 5.426, 20.253], [-0.816, 5.451, 21.025], [-4.834, 8.269, 21.107], [-2.848, 6.838, 21.085], [1.221, 4.046, 21.06], [-2.342, 9.718, 21.978], [1.707, 6.827, 21.956], [-3.305, 4.07, 21.96], [0.682, 1.14, 21.991]]}, "structure_relaxed_in_r2scan": {"lattice_angstrom": [[4.013, 5.676, 0.0], [-8.027, 5.676, 0.0], [2.283, -0.456, 38.361]], "species": ["Sb", "Sb", "Sb", "Sb", "V", "V", "V", "V", "V", "V", "V", "V", "Ge", "Ge", "V", "V", "Ge", "Ge", "Ge", "Ge", "Ge", "Ge", "Ge", "Ge", "Ge", "Ge", "Ge", "Ge", "Ge", "Ge", "Ge", "Ge", "Ge", "Ge", "Ge", "Ge", "Ge", "Ge", "Ge", "Ge", "Ge", "Ge", "Ge", "Ge", "Ge", "Ge", "Ge", "Ge", "Ge", "Ge", "Ge", "Ge", "Ge", "Ge", "Ge", "Ge", "Ge", "Ge", "Ge", "Ge", "Ge", "Ge", "Ge", "Ge", "Ge", "Ge", "Ge", "Ge", "Ge", "Ge", "Ge", "Ge", "Ge", "Ge", "Ge", "Ge", "Ge", "Ge", "Ge", "Ge", "Ge", "Ge", "Ge", "Ge", "Ge", "Ge", "Ge", "Ge", "V", "V", "Ge", "Ge", "Ge", "Ge", "Ge", "V", "V", "V", "V", "V", "V", "V", "V", "V", "V", "V", "Sb", "Sb", "Sb", "Sb", "V", "V", "V", "V", "V", "V", "V", "V", "V", "V", "V", "V", "Sb", "Sb", "Sb", "Sb", "V", "V", "V", "V", "V", "V", "V", "V", "V", "V", "V", "V"], "cartesian_positions_angstrom": [[-3.091, 3.788, -15.736], [-3.107, 8.044, -15.739], [-7.114, 6.619, -15.558], [0.855, 5.145, -15.525], [-5.624, 8.693, -14.698], [-0.63, 3.029, -14.634], [-1.654, 5.914, -14.632], [-4.598, 5.975, -14.6], [-1.074, 8.784, -14.038], [0.922, 7.351, -13.935], [-3.118, 10.112, -13.922], [2.896, 5.913, -13.884], [-2.615, 4.143, -13.018], [-3.529, 7.687, -13.046], [-6.585, 7.246, -12.854], [0.06, 4.681, -12.843], [2.373, 3.892, -12.354], [-0.984, 6.979, -12.337], [-5.183, 4.941, -12.276], [-1.046, 2.214, -12.171], [-3.754, 10.934, -11.683], [0.109, 5.366, -10.26], [-6.036, 7.339, -10.142], [-1.964, 6.791, -10.044], [-4.203, 5.675, -10.056], [1.951, 7.105, -9.973], [0.045, 0.29, -9.443], [-1.986, 8.418, -8.102], [0.034, 4.267, -8.032], [2.023, 2.869, -8.009], [-4.056, 4.248, -8.04], [-2.02, 2.898, -8.012], [-3.971, 9.834, -7.887], [-2.007, 7.095, -6.02], [-6.02, 7.095, -6.02], [2.007, 7.095, -6.02], [-4.013, 5.676, -6.02], [-8.027, 5.676, -6.02], [0.0, 5.676, -6.02], [-4.013, 4.257, -4.013], [-4.013, 9.932, -4.013], [0.0, 4.257, -4.013], [-2.007, 8.514, -4.013], [-6.02, 8.514, -4.013], [-2.007, 2.838, -4.013], [-2.007, 7.095, -2.007], [-6.02, 7.095, -2.007], [2.007, 7.095, -2.007], [-4.013, 5.676, -2.007], [-8.027, 5.676, -2.007], [0.0, 5.676, -2.007], [-4.013, 4.257, 0.0], [-4.013, 9.932, 0.0], [0.0, 4.257, 0.0], [-2.007, 8.514, 0.0], [-6.02, 8.514, 0.0], [-2.007, 2.838, 0.0], [-2.007, 7.095, 2.007], [-6.02, 7.095, 2.007], [2.007, 7.095, 2.007], [-4.013, 5.676, 2.007], [-8.027, 5.676, 2.007], [0.0, 5.676, 2.007], [-4.013, 4.257, 4.013], [-4.013, 9.932, 4.013], [0.0, 4.257, 4.013], [-2.007, 8.514, 4.013], [-6.02, 8.514, 4.013], [-2.007, 2.838, 4.013], [-2.007, 7.095, 6.02], [-6.02, 7.095, 6.02], [2.007, 7.095, 6.02], [-4.013, 5.676, 6.02], [-8.027, 5.676, 6.02], [0.0, 5.676, 6.02], [0.047, 4.187, 7.918], [-4.003, 4.167, 7.978], [-5.96, 8.497, 8.025], [-2.045, 8.511, 8.034], [-1.977, 2.808, 8.077], [-4.007, 10.008, 8.117], [0.192, 5.715, 9.791], [-1.97, 6.941, 9.922], [-5.986, 7.125, 10.118], [-3.934, 5.363, 10.116], [-1.863, 1.644, 10.298], [-0.025, -0.01, 10.27], [0.061, 4.137, 11.702], [-5.28, 9.517, 11.751], [-4.112, 7.058, 11.882], [-1.271, 7.428, 12.228], [-2.958, 4.625, 12.561], [-6.764, 7.438, 12.697], [-2.927, 9.138, 12.745], [1.312, 6.198, 12.738], [-1.31, 2.63, 13.059], [3.688, 5.425, 13.236], [-5.299, 5.44, 13.388], [-0.834, 5.452, 14.021], [1.217, 4.02, 14.088], [-2.915, 6.779, 14.145], [-4.865, 8.259, 14.2], [-3.387, 4.053, 14.923], [1.755, 6.882, 15.019], [0.663, 1.161, 15.052], [-2.362, 9.798, 15.122], [-0.822, 7.587, 15.763], [-0.846, 3.336, 15.784], [3.149, 4.724, 15.899], [-4.84, 6.174, 15.958], [-3.324, 8.286, 16.754], [0.634, 5.43, 16.67], [-2.32, 5.448, 16.664], [1.64, 2.617, 16.751], [-2.838, 2.611, 17.564], [-6.865, 5.438, 17.601], [-4.845, 3.998, 17.596], [-0.828, 1.22, 17.567], [-4.337, 6.902, 18.51], [-0.311, 4.032, 18.42], [-1.332, 6.878, 18.399], [2.666, 3.993, 18.493], [-2.827, 8.999, 19.352], [1.169, 6.147, 19.283], [-2.82, 4.761, 19.283], [1.154, 1.879, 19.35], [-5.344, 5.432, 20.199], [-1.374, 2.581, 20.116], [-0.28, 8.328, 20.115], [3.666, 5.436, 20.218], [-0.829, 5.458, 21.018], [-4.85, 8.283, 21.062], [-2.863, 6.844, 21.05], [1.205, 4.046, 21.031], [-2.346, 9.749, 21.952], [1.704, 6.854, 21.927], [-3.334, 4.051, 21.921], [0.659, 1.137, 21.96]]}}], "notes_on_the_results": {"notes": ["at hole barriers under 0.02 eV the Fermi level is inside r²SCAN's own valence band, whose holes may hold the barrier up", "the search could add or remove atoms at the chemical potentials given, as if from a reservoir, and the interface energy includes what that gained; had the two crystals been their only source, with pure elements left over, the same cells would give 1.35 J/m², or less if those elements reacted in turn"]}, "run_times": ["structure search with the learned potential PET-MAD (138 atoms): 759 s on 16 vCPUs (AMD EPYC).", "r²SCAN relaxation in our DFT code (138 atoms): 224 s on 16 vCPUs (Intel Xeon).", "r²SCAN single point in our DFT code (138 atoms): 1,525 s on 16 vCPUs (Intel Xeon)."]}